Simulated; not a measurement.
{"formula": "PrPdPb", "space_group": "P-62m", "property": "surface energy and work function", "of": {"face": "(0 0 0 1)", "terminations": ["Pr3Pd, with Pd2Pb3 at 2.08 Å beneath it as cut", "Pd2Pb3, with Pr3Pd at 2.08 Å beneath it as cut"]}, "method": {"name": "r²SCAN on a slab", "program": "our DFT code", "known_error": "In our r²SCAN tests, work functions were 0.2 eV too low on average and up to 0.7 (37 faces of 16 crystals), and five elements' mean surface energies within 21% of measurement; compounds' are untested."}, "notes": ["The surface stress is rough: in our test on one face of a metal, it went from 0.8 to 1.9 N/m with the mesh and the thickness.", "The cut breaks 17.0 Pr–Pb (3.34 to 3.48 Å), 11.3 Pr–Pd (3.15 Å) and 5.7 Pd–Pb (2.89 Å) bonds per nm², for the two new faces together.", "The slab's two sides differ, so its energy and stress are their means, and any pair of numbers is in the order of the terminations.", "The slab is bare and stoichiometric. A learned potential (PET-OMat) chose its cut and starting positions, from which r²SCAN relaxed it, with its middle held. A reconstruction may have been missed, and no other thickness was tried.", "The values leave out spin–orbit coupling.", "The remaining notes are on the crystal's structure and ground state.", "Pr is calculated as trivalent, with its 4f electrons held in the core, so their moment and levels are left out. Its PAW file is pslibrary's, regenerated with an added f projector that was set by agreement with VASP.", "The ground state's values with spin–orbit coupling are our DFT code's without it, plus the changes that VASP finds in r²SCAN, since our DFT code can't add it with our PAW files that hold 4f electrons in the core."], "caution": "The crystal's structure or ground state is in some doubt; see the notes after the results.", "values": {"mean_surface_energy_J_per_m2": 1.19, "work_function_eV": [2.87, 4.39], "mean_tensile_surface_stress_averaged_over_directions_N_per_m": 0.7, "outer_atoms_move_out_from_slab_middle_A": [{"Pr": -0.13, "Pd": -0.14}, {"Pd": -0.28, "Pb": 0.14}]}, "structure": {"cell": {"a": 7.821, "c": 4.152}, "sites": [["Pr", "3f", 0.4083, 0, 0], ["Pd", "1a", 0, 0, 0], ["Pd", "2d", "1/3", "2/3", 0.5], ["Pb", "3g", 0.7435, 0, 0.5]], "relaxed_in": "r²SCAN", "starting_structure": "a calculated one from the Materials Project", "slab": {"atoms": 27, "thickness_A": 12.5, "surface_cell": {"a": 7.82, "b": 7.82, "gamma": 120.0}}}, "ground_state": {"method": "r²SCAN", "program": "our DFT code", "energy_above_hull_meV_per_atom": 0, "magnetic_order_without_4f_moments": "none"}, "notes_on_the_results": {"notes": ["The remaining notes are on the crystal's structure and ground state.", "Learned potentials relaxed some other structures of this formula and put them higher, and DFT didn't calculate them, so one may still be lower."]}, "run_times": {"this_property": ["The learned potential PET-OMat, first guess at the structure, which DFT may not use (9 atoms): 8 s on 4 vCPUs (Intel Xeon).", "The learned potential PET-OMat, screening and relaxations of candidate slabs, 3 runs (at most 112 atoms): from 22 s (1 face) to 3.4 min (10 faces) on 16 vCPUs (AMD EPYC), summing to 4.4 min.", "Our DFT code, r²SCAN relaxation in a fixed cell, 3 runs (cell with vacuum): from 32 s (18 atoms, 45 k-points, 5 steps) to 1.7 min (36 atoms, 25 k-points, 6 steps) on 16 vCPUs (AMD EPYC), summing to 2.8 min.", "Our DFT code, r²SCAN single point, 3 runs (cell with vacuum): from 26 s (27 atoms, 49 k-points) to 90 s (36 atoms, 49 k-points) on 16 vCPUs (AMD EPYC), summing to 2.5 min.", "Our DFT code, r²SCAN single point, 3 runs (9 atoms): from 32 s (784 k-points) to 2.0 min (1,127 k-points) on 4 vCPUs (AMD EPYC), summing to 4.4 min.", "Together these used 2.9 vCPU-hours.", "These runs were for 3 cuts of its faces together."]}}